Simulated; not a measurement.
{"formula": "VFe8", "space_group": "I4/mmm", "property": "Bader charges", "method": {"name": "r²SCAN, with Bader's analysis of the density", "program": "our DFT code", "known_error": "In our tests on over 100 crystals, our DFT code's and VASP's mean charges of an element differed by 0.01 e in the median, and by about 0.3 e at most, in perchlorates, where our DFT code's match a calculation with all the electrons."}, "notes": ["Sites are numbered by element in the order of the structure's list, and are given only where an element's atoms differ by 0.05 e or more.", "A Bader charge is not an oxidation state: in a salt it's usually smaller, and in an alloy it also counts how the atoms share the space.", "Our own script averages the atoms' charges, and gives any maximum of the density on a bond between two like atoms of a non-metal or metalloid to those atoms.", "Electrons between the atoms, as in an electride, count as an atom's unless the density has a maximum there.", "The remaining notes are on the crystal's structure and ground state.", "r²SCAN puts the magnetic metals Cr, Fe and Co too low in energy beside many of their compounds, so one that has been made can seem unstable, most of all where that element is among its competing phases.", "r²SCAN can give a metal moments that are too large, or that the real one lacks, and can choose the wrong order."], "structure": {"cell": {"a": 8.524, "c": 2.918}, "sites": [["V", "2a", 0, 0, 0], ["Fe", "8h", 0.3322, 0.3322, 0], ["Fe", "8i", 0.3348, 0, 0]], "relaxed_in": "r²SCAN", "starting_structure": "a calculated one from the Open Quantum Materials Database"}, "values": {"mean_charges_e": {"V": 0.83, "Fe": -0.1}, "charges_of_unlike_sites_e": {"Fe1": -0.18, "Fe2": -0.03}, "mean_basin_volumes_Å3": {"V": 10.2, "Fe": 12.0}}, "ground_state": {"method": "r²SCAN", "program": "our DFT code", "energy_above_hull_meV_per_atom": 11, "magnetic_order": "ferrimagnetic"}, "run_times": {"this_property": ["Our DFT code, r²SCAN single point with Bader charges (9 atoms, 768 k-points, spin-polarised): 1.7 min on 4 vCPUs (AMD EPYC)."]}}